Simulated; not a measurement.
{"formula": "RbCrP2Se4S3", "space_group": "C2", "property": "electric field gradients and quadrupole couplings", "method": {"name": "r²SCAN+rVV10", "program": "dft", "known_error": "In our tests on 74 crystals, none a known magnet or with a U, 83 quadrupole couplings lay typically 10% from the measured ones, but small ones can be far off, and in four salts with nearly degenerate d orbitals Fe's Mössbauer splittings were mostly 1.6 to 3 times too large."}, "notes": ["The gradients are for atoms at rest. Vzz is the tensor's principal value of largest size. A coupling is the size of eQVzz/h, for the isotope's tabulated quadrupole moment Q (Stone, IAEA, INDC(NDS)-0833, 2021). A site's number counts its element's sites in the structure's order.", "The gradients are those of the magnetic state, whose order, uneven filling of the orbitals or slight distortion can give a site a gradient or an asymmetry that the structure's symmetry forbids. Where it makes a site's atoms differ, the largest is given. An NQR line leaves out the hyperfine field of that order, which would split it.", "The remaining notes are on the crystal's structure and ground state.", "Without a U, the gap in r²SCAN+rVV10 of a compound with moments on an open d shell can be several times too narrow.", "r²SCAN+rVV10 can choose the wrong magnetic order, or give one to a crystal that really has none."], "structure": {"cell": {"a": 8.859, "b": 9.838, "c": 6.584, "beta": 99.54}, "sites": [["Rb", "2a", 0, 0, 0], ["Cr", "2b", 0, 0.5749, 0.5], ["P", "4c", 0.1978, 0.2365, 0.5765], ["Se", "4c", 0.1548, 0.6034, 0.2117], ["Se", "4c", 0.1852, 0.7508, 0.6896], ["S", "2b", 0, 0.1088, 0.5], ["S", "4c", 0.148, 0.4073, 0.7211]], "relaxed_in": "r²SCAN+rVV10", "starting_structure": "a calculated one from the Open Quantum Materials Database"}, "values": {"sites": {"Rb": {"Vzz_1e21_V_per_m2": 3.25, "asymmetry": 0.62, "Vzz_axis": "along b", "isotope": "87Rb", "quadrupole_coupling_size_MHz": 10.5, "highest_NQR_line_MHz": 5.57}, "Cr": {"Vzz_1e21_V_per_m2": -0.42, "asymmetry": 0.08, "isotope": "53Cr", "quadrupole_coupling_size_MHz": 1.52, "highest_NQR_line_MHz": 0.76}, "P": {"Vzz_1e21_V_per_m2": 3.24, "asymmetry": 0.19}, "Se1": {"Vzz_1e21_V_per_m2": 42.2, "asymmetry": 0.44}, "Se2": {"Vzz_1e21_V_per_m2": 44.4, "asymmetry": 0.56}, "S1": {"Vzz_1e21_V_per_m2": -19.8, "asymmetry": 0.68, "isotope": "33S", "quadrupole_coupling_size_MHz": 33.3, "highest_NQR_line_MHz": 17.9}, "S2": {"Vzz_1e21_V_per_m2": 18.3, "asymmetry": 0.39, "isotope": "33S", "quadrupole_coupling_size_MHz": 30.7, "highest_NQR_line_MHz": 15.8}}}, "ground_state": {"method": "r²SCAN+rVV10", "program": "dft", "energy_above_hull_meV_per_atom": 3, "magnetic_order": "antiferromagnetic"}, "run_times": {"this_property": ["r²SCAN+rVV10 single point with electric field gradients (22 atoms, 75 k-points, spin-polarised): 64 s on 16 vCPUs (AMD EPYC)."]}}